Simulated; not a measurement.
{"formula": "HfCoBi", "space_group": "F-43m", "property": "piezoelectric response", "method": {"name": "r²SCAN, from the Berry phases and stresses of strained cells, the Born charges and the vibrations at Γ, at 0 K", "program": "dft", "known_error": "In our tests of r²SCAN on three crystals like wurtzite, d₃₃ was 2 to 20% from the measured one, and a soft crystal's coefficients, or those whose electrons' and atoms' parts largely cancel, can be much further off."}, "notes": ["The coefficients are the independent ones of one domain, in Voigt's notation, with x along a and y in the plane of a and b. e is for a held strain, and d for a free crystal. Both change sign in the inverted crystal.", "The values leave out spin–orbit coupling."], "caution": "The crystal's structure or ground state is in some doubt; see the notes after the results.", "structure": {"cell": {"a": 6.151}, "sites": [["Hf", "4a", 0, 0, 0], ["Co", "4c", 0.25, 0.25, 0.25], ["Bi", "4b", 0.5, 0.5, 0.5]], "relaxed_in": "r²SCAN", "starting_structure": "a calculated one, made by putting other elements into a structure from the Materials Project or the Crystallography Open Database and relaxing it with the learned potential PET-OMat"}, "values": {"largest_longitudinal_e_C_per_m2": 0.75, "largest_longitudinal_d_pC_per_N": 6.2, "largest_shear_d_pC_per_N": 10.7, "size_of_hydrostatic_d_pC_per_N": 0.0, "largest_longitudinal_g_mV_m_per_N": 25.4, "largest_thickness_coupling_k2_percent": 1.1, "largest_shear_thickness_coupling_k2_percent": 2.9, "largest_clamped_film_e31f_C_per_m2": 0.84, "largest_harvesting_figure_GPa": 3.0, "e_C_per_m2": {"e14": -0.65}, "d_pC_per_N": {"d14": -10.7}, "elastic_constants_GPa": {"C11": 265, "C12": 71.9, "C44": 61.0}}, "ground_state": {"method": "r²SCAN", "program": "dft", "energy_above_hull_meV_per_atom": 0, "magnetic_order": "none"}, "notes_on_the_results": {"notes": ["The longitudinal e is largest in size along [111], at −0.75 C/m². Of that, −0.10 comes from the electrons with the atoms held, and −0.65 from the atoms' shifts, to which the vibration at 219 cm⁻¹ (87% Co, by kinetic energy) gives −0.75.", "A plate's most nearly longitudinal thickness vibration has a coupling k² of up to 1.1%, with the plate's normal along [111]. Along it, the static permittivity with the cell held is 26.6, and the stiffness against stretching is 218 GPa. A shear thickness vibration's k² is up to 2.9%, with the normal along [110]. Its motion is along (x, y, z) = (0.00, 0.00, 1.00), with an e of 0.65 C/m² in size and a stiffness at zero field of 61.0 GPa. The static permittivity along that normal is 26.6.", "In a film that its substrate holds in the plane, the transverse coefficient e₃₁,f, which is the charge on its faces for a stretch in the plane, is up to 0.84 C/m² in size, with the film's normal along (x, y, z) = (0.41, 0.41, 0.82). With that normal, e₃₁,f is +0.84 C/m² for a stretch along (x, y, z) = (0.71, −0.71, 0.00), against +0.25 for one across that. Of the +0.84, +0.11 comes from the electrons with the atoms held, and +0.73 from the atoms' shifts, to which the vibration at 219 cm⁻¹ (87% Co, by kinetic energy) gives +0.83. The harvesting figure e₃₁,f²/ε is up to 3.0 GPa, with the normal along (x, y, z) = (0.41, 0.41, 0.82), where the film's relative permittivity is 26.9.", "In size, the largest longitudinal d is 6.2 pC/N, along [111]. The largest voltage coefficient g of a plate with electrodes on its faces, which is d over the free crystal's permittivity, both along its normal, is 25.4 mV m/N, along [111]. The largest shear coefficient of any cut is 10.7 pC/N in size, with the field along [001], and the shear in the plane normal to the field. The crystal isn't polar, so an equal pressure on all sides gives no polarisation.", "The remaining notes are on the crystal's structure and ground state.", "Spin–orbit coupling narrows the gap in r²SCAN little, if at all. In our tests on such compounds of Pb, Bi or Po, that gap was typically 20 to 30% narrower than HSE06's, which may itself be too wide."]}, "run_times": {"this_property": ["r²SCAN DFPT Γ-point phonons, permittivity and Born charges with their ground state (3 atoms, 6×6×6 k-mesh, further k-points of its own for the field's response): 16 s on 4 vCPUs (AMD EPYC).", "r²SCAN single point with Berry-phase polarisation, 3 runs (3 atoms, 8×8×8 k-mesh): 4 to 7 s each on 4 vCPUs (AMD EPYC), summing to 17 s.", "Together these used 2.2 vCPU-minutes."]}}